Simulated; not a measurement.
{"formula": "FeSi", "space_group": "P2_13", "property": "magnetic moments under pressure", "method": {"name": "r²SCAN, from cells of slightly less and more volume with the shape and atoms relaxed, at 0 K", "program": "dft", "known_error": "In our tests of r²SCAN on three strongly magnetic metals, the net moment's fall with pressure was within 12% of the measured one in two of them, but three times too small in YFe₂, and in 29 crystals whose d ln m/d ln V was 1 or more, another meta-GGA found no magnetic order in half, and typically differed by a factor of two in the rest."}, "notes": ["The remaining notes are on the crystal's structure and ground state.", "r²SCAN can give a metal moments that are too large, or that the real one lacks, and can choose the wrong order."], "caution": "The crystal's structure or ground state is in some doubt; see the notes after the results.", "structure": {"cell": {"a": 4.445}, "sites": [["Fe", "4a", 0.1109, 0.1109, 0.1109], ["Si", "4a", 0.4052, 0.4052, 0.4052]], "relaxed_in": "r²SCAN", "starting_structure": "a calculated one from the Materials Project"}, "values": {"log_moment_slope_with_log_volume": 2.72, "hydrostatic_bulk_modulus_GPa": 196}, "measured": ["The measured bulk modulus is 178 GPa, by x-ray diffraction under pressure (Brazhkin et al., Journal of Experimental and Theoretical Physics Letters, 2016).", "Crystals usually soften as they warm, so a modulus that is measured at room temperature tends to lie below the true one at 0 K.", "Measured: bulk modulus 168.9 GPa (ultrasonic interferometry with synchrotron X-rays).", "Measured: bulk modulus 176 GPa (B20, single crystal, single-crystal X-ray diffraction)."], "ground_state": {"method": "r²SCAN", "program": "dft", "energy_above_hull_meV_per_atom": 0, "magnetic_order": "antiferromagnetic", "kind_of_order_is_decided_in_this_method": false}, "notes_on_the_results": {"notes": ["With 2% less and more volume (steps of 0.02 in ln V), and the shape and atoms relaxed, in the same magnetic order, the pressure changes by +4.12 and −3.72 GPa, which is a bulk modulus of 196 GPa.", "The integral of the spin density's size, which is 0.77 μB per atom, changes by −5.51% when squeezed and by +5.38% when stretched, so d ln m/d ln V is 2.72.", "The remaining notes are on the crystal's structure and ground state.", "The magnetic order is undecided, since the lowest states are too close to rank with confidence.", "In its magnetic order, a distortion strains the crystal by up to 1.5% and shifts atoms by up to 0.05 Å, which is averaged out in the structure that is given."]}, "run_times": {"this_property": ["r²SCAN relaxation in a fixed cell, 7 runs (16 atoms, 504 k-points, spin-polarised): from 2.1 min to 5.3 min (both of those: 4 steps) on 16 vCPUs, summing to 25 min."]}}